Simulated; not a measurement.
{"formula": "Hf5Ru4Cu", "space_group": "P4/mmm", "property": "Mössbauer parameters", "of": {"nucleus": "99Ru"}, "method": {"name": "r²SCAN", "program": "dft", "known_error": "In our tests its isomer shifts missed 11 measured ones by 0.06 mm/s on average, of a range of 1.9."}, "notes": ["The parameters are for atoms at rest. Velocities are for the γ ray of 89.4 keV. The coupling is eQVzz, for the excited level's tabulated quadrupole moment Q of +231 mb (Stone, IAEA, INDC(NDS)-0833, 2021). A site's number counts its element's sites in the structure's order.", "The isomer shift is against Ru metal, from the density at the nucleus by a straight line that is fitted to the measured shifts of 11 sites. Four of those are complex ions, which we calculated in salts of our own choice. We haven't compared this nucleus's calculated couplings with measured ones.", "Spin–orbit coupling is left out, which can move the gradients at and beside Hf. In our tests it moved some heavy elements' by next to nothing, and Bi's in Bi₂Se₃ by over half."], "structure": {"cell": {"a": 3.217, "c": 16.294}, "sites": [["Hf", "1a", 0, 0, 0], ["Hf", "2g", 0, 0, 0.1992], ["Hf", "2g", 0, 0, 0.3991], ["Ru", "2h", 0.5, 0.5, 0.0996], ["Ru", "2h", 0.5, 0.5, 0.2994], ["Cu", "1d", 0.5, 0.5, 0.5]], "relaxed_in": "r²SCAN", "starting_structure": "a calculated one from the Alexandria database"}, "values": {"sites": {"Ru1": {"isomer_shift_mm_per_s": -0.08, "quadrupole_coupling_mm_per_s": 0.04, "Vzz_1e21_V_per_m2": 0.47, "asymmetry": 0, "Vzz_axis": "along c"}, "Ru2": {"isomer_shift_mm_per_s": -0.03, "quadrupole_coupling_mm_per_s": 0.0, "Vzz_1e21_V_per_m2": 0.035, "asymmetry": 0, "Vzz_axis": "along c"}}, "mean_isomer_shift_mm_per_s": -0.06}, "ground_state": {"method": "r²SCAN", "program": "dft", "energy_above_hull_meV_per_atom": 20, "magnetic_order": "none"}, "notes_on_the_results": {"notes": ["At Ru1, a coarser mesh of k-points changes the quadrupole coupling by 0.01 mm/s.", "By Löwdin's projections, Ru1's d orbitals hold 7.42 electrons, and dxy + dx²−y² − (dxz + dyz)/2 − dz² is −0.02, with z along the axis of Vzz; Ru2's d orbitals hold 7.41 electrons, and dxy + dx²−y² − (dxz + dyz)/2 − dz² is −0.01, with z along the axis of Vzz. These counts move charge from anions to cations, so they compare only between sites with like neighbours, and to about 0.03 electron. A positive imbalance makes Vzz more positive, but uneven p orbitals, which aren't counted, often outweigh it."]}, "run_times": {"this_property": ["r²SCAN single point with electric field gradients, 2 runs (10 atoms): 27 s (2,352 k-points) and 30 s (1,176 k-points) on 16 vCPUs (Intel Xeon).", "r²SCAN single point (10 atoms, 484 k-points): 52 s on 4 vCPUs (Intel Xeon).", "Together these used 19 vCPU-minutes."]}}